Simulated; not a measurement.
{"material": "amorphous Si₉₃La₇ oxide", "nominal_atomic_percent": {"La": 2.36, "O": 66.27, "Si": 31.37}, "how_its_cells_were_made": "The learned potential PET-MAD-S 1.6 cooled 6 melts of about 100 atoms (starting temperature 4100 to 4500 K) at 91 to 99 K/ps, with its pressure corrected to DFT's, to 45% of their starting temperature, and then to 300 K in a few ps. VASP, in r²SCAN+rVV10 without spin, then relaxed each glass's atoms and volume at 0 K. Springs kept the hot anions from pairing. So fast a quench leaves more disorder than a real glass has, and the composition may really crystallise or unmix.", "cell": "Number 5 of 6. One cell's values scatter about the glass's.", "atoms_in_the_cell": {"La": 2, "O": 67, "Si": 32}, "structure": {"method": "A learned potential's quench, last relaxed in r²SCAN+rVV10 by our DFT code.", "cubic_cell_side_angstrom": 11.486, "positions_angstrom": {"La": [[8.1, 4.78, 2.21], [1.32, 10.81, 10.04]], "O": [[1.51, 1.13, 2.53], [2.39, 5.01, 7.16], [3.31, 8.01, 1.8], [0.78, 3.65, 2.75], [1.94, 3.51, 0.38], [10.17, 8.92, 0.54], [5.41, 9.29, 6.78], [10.93, 2.24, 6.75], [10.78, 6.97, 10.43], [8.1, 6.44, 6.83], [2.11, 8.2, 8.5], [4.23, 7.86, 10.05], [0.88, 7.03, 6.47], [11.42, 4.78, 7.89], [9.15, 5.42, 9.21], [6.68, 2.64, 6.32], [10.47, 11.2, 6.13], [2.14, 10.46, 3.96], [10.7, 2.01, 1.5], [5.29, 3.2, 4.11], [5.21, 6.77, 7.81], [5.88, 4.87, 2.13], [11.27, 4.44, 10.61], [6.61, 0.23, 2.26], [6.86, 4.71, 8.31], [3.4, 7.75, 6.17], [8.26, 7.13, 4.23], [6.03, 11.0, 4.81], [1.85, 7.94, 11.16], [1.54, 9.61, 6.39], [0.65, 8.01, 2.04], [4.72, 9.94, 2.88], [7.22, 4.85, 4.87], [7.51, 1.71, 8.75], [3.36, 4.04, 2.58], [8.43, 9.99, 7.81], [6.24, 9.47, 9.47], [2.43, 5.89, 9.68], [5.95, 7.18, 5.36], [5.1, 4.67, 6.32], [7.74, 2.61, 2.02], [1.33, 0.68, 5.81], [0.39, 1.91, 10.51], [7.26, 9.35, 3.14], [10.99, 1.68, 4.17], [8.68, 8.5, 9.93], [11.11, 11.3, 11.48], [9.09, 4.06, 6.95], [3.6, 10.38, 9.68], [4.93, 9.62, 0.32], [9.29, 1.8, 10.77], [0.06, 10.47, 2.4], [8.19, 0.62, 6.36], [3.67, 11.11, 6.0], [5.12, 2.32, 1.67], [1.96, 3.39, 9.26], [5.79, 0.35, 7.3], [4.36, 4.4, 8.8], [8.64, 9.56, 5.32], [2.58, 10.48, 1.36], [1.81, 5.83, 1.46], [9.85, 8.7, 3.11], [6.74, 1.41, 11.33], [0.04, 4.59, 5.56], [8.18, 11.06, 10.16], [11.19, 9.4, 9.54], [9.16, 5.39, 0.37]], "Si": [[7.37, 6.41, 5.37], [2.78, 4.65, 8.71], [5.39, 5.15, 7.84], [1.57, 11.01, 2.55], [10.9, 9.05, 1.95], [10.06, 5.53, 10.56], [7.84, 9.73, 9.32], [6.6, 1.65, 1.46], [0.23, 2.12, 2.76], [2.0, 8.14, 6.89], [4.93, 3.67, 2.57], [3.92, 9.5, 1.56], [10.24, 8.5, 10.45], [6.06, 3.77, 5.38], [2.69, 7.47, 9.84], [1.91, 7.41, 1.24], [8.94, 10.68, 6.44], [8.51, 8.74, 3.95], [0.89, 5.44, 6.71], [7.05, 1.36, 7.23], [1.98, 4.27, 1.81], [10.66, 1.32, 0.01], [8.34, 5.19, 7.88], [7.9, 1.15, 10.24], [11.25, 1.07, 5.68], [2.18, 10.82, 5.53], [4.77, 9.42, 10.18], [6.17, 10.54, 3.25], [4.98, 7.75, 6.54], [0.99, 3.4, 10.56], [10.66, 3.83, 6.78], [5.23, 10.79, 6.2]]}}, "density": {"method": "The volume that VASP's r²SCAN+rVV10 gave after the learned potential's quench.", "known_error": "It was 4% from the measured density (root mean square) in 45 oxide glasses and dense films.", "g_per_cm3": 2.46}, "thermal_conductivity": {"method": "Calculated by the harmonic theory of Allen and Feldman, in r²SCAN+rVV10 without spin, by our plane-wave PAW DFT code. That relaxed the cell's atoms again at its volume, to 0.003 eV/Å, and found its force constants by perturbation theory, at 500 eV and Γ. They were interpolated to 4×4×4 wavevectors, with the long-ranged forces of the Born charges. A mode's diffusivity sums its couplings to the others by the heat flux, and we gave that sum's delta function a Gaussian's standard deviation of 1.5 meV, which is four spacings of the lower half of the modes. The modes have Bose–Einstein statistics, and the structure is frozen at every temperature. Anharmonicity, the long free paths of sound waves, any electrons' heat and a film's interfaces are left out.", "known_error": "It usually reads low, and it failed its check on films. For about 55 bulk oxide glasses at room temperature, it gave a median 0.8 of the measured value, and 0.65 to 1.1 for eight in ten. About a quarter of those were measured as diffusivities, which we multiplied by our own heat capacities. For 19 oxide and nitride films the median was 0.8 too, but that range was 0.5 to 1.6, and it predicted the changes between one laboratory's films no better than assuming none. In–Zn and In–Ga–Zn oxides read 0.45 to 0.75, and no oxide of Hf or Zr could be checked. Other temperatures are nearly unchecked, and the cold values can be much lower still, as Si₃N₄'s was at 100 K.", "at_300_k_w_per_m_k": 0.9, "along_x_y_and_z_at_300_k_w_per_m_k": [0.968, 0.868, 0.865], "by_temperature_w_per_m_k": {"100 K": 0.436, "150 K": 0.613, "200 K": 0.738, "250 K": 0.83, "300 K": 0.9, "400 K": 0.996, "500 K": 1.06, "600 K": 1.1}}, "dielectric_response": {"method": "Perturbation theory in r²SCAN+rVV10 by our DFT code, on a shifted 2×2×2 mesh, with the ions' part from the harmonic modes at Γ. One soft mode can dominate that part in a cell.", "known_error": "These weren't themselves checked against measurements. In 356 oxide cells both constants were a median 2% above those of a method in VASP, whose static constant erred by about 25% against measured oxides. That one was 1.6 to 1.8 times too high for five of nine films with much La or Zr, and only 0.4 to 0.6 of the four highest measured constants, those of Nb₂O₅, SrTa₂O₆, LaLuO₃ and a bismuth borate.", "electronic_dielectric_constant": 2.24, "static_dielectric_constant": 4.78, "mean_born_charges_e": {"La": 3.57, "O": -1.65, "Si": 3.23}}, "run_times": ["r²SCAN+rVV10 relaxation, perturbation theory with a field and Allen–Feldman sums in our DFT code (101 atoms): 501 s on 16 vCPUs (AMD EPYC)."]}